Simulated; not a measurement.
{"formula": "La11Ni4Si6", "space_group": "C2/m", "property": "relaxed structure and formation energy", "method": {"name": "r²SCAN", "program": "dft", "known_error": "On alloys and other crystals with few anions or none in our tests, it missed measured formation enthalpies by 0.05 eV per atom and volumes by 1.5% on average. Its competing phases and elements may have used any of our builds. Put on one zero, their energies agreed within 0.13 meV per atom in nine of ten, but about one magnetic run in fifty ended in another state."}, "notes": ["A learned potential took the relaxation's first steps, and DFT finished it. No distortion of lower symmetry was looked for, except any that an order of spins or orbitals brings, so the crystal may be unstable against one.", "The hull is built from a list of measured and predicted phases of these elements, in the same method. Most of those were relaxed by a learned potential and then loosely by DFT, which in a few left the potential's cell as it was.", "In our tests the cohesive energies of 22 transition metals missed by 0.4 eV per atom on average, and a compound carries its elements' errors in proportion.", "The states at the Fermi level are averaged over about 0.1 eV.", "A label such as La1 counts that element's sites, in the structure's order.", "The formation energy is relative to double hcp La, ferromagnetic fcc Ni and diamond Si.", "Our list of phases has no other structure of this formula, so none was compared."], "structure": {"cell": {"a": 18.513, "b": 4.349, "c": 14.074, "beta": 105.57}, "sites": [["La", "2a", 0, 0, 0], ["La", "4i", 0.0956, 0, 0.2852], ["La", "4i", 0.1438, 0, 0.8519], ["La", "4i", 0.2152, 0, 0.6003], ["La", "4i", 0.3378, 0, 0.9075], ["La", "4i", 0.4532, 0, 0.3759], ["Ni", "4i", 0.0623, 0, 0.4752], ["Ni", "4i", 0.2472, 0, 0.0535], ["Si", "4i", 0.2609, 0, 0.2307], ["Si", "4i", 0.3738, 0, 0.547], ["Si", "4i", 0.4873, 0, 0.1524]], "relaxed_in": "r²SCAN", "before_relaxation": {"source": "a guess, made by putting other elements into another crystal's structure, and relaxing or resizing it with learned potentials", "space_group": "C2/m", "cell": {"a": 18.447, "b": 4.344, "c": 14.048, "beta": 106.02}, "sites": [["La", "2a", 0, 0, 0], ["La", "4i", 0.0958, 0, 0.2856], ["La", "4i", 0.1431, 0, 0.8515], ["La", "4i", 0.2161, 0, 0.6016], ["La", "4i", 0.3382, 0, 0.9086], ["La", "4i", 0.4525, 0, 0.3764], ["Ni", "4i", 0.0627, 0, 0.475], ["Ni", "4i", 0.2475, 0, 0.053], ["Si", "4i", 0.2625, 0, 0.2304], ["Si", "4i", 0.373, 0, 0.5468], ["Si", "4i", 0.4873, 0, 0.152]]}}, "values": {"formation_energy_eV_per_atom": -0.635, "energy_above_hull_meV_per_atom": 0, "cohesive_energy_eV_per_atom": 4.91, "band_gap_eV": 0.0, "states_at_fermi_level_per_eV_per_atom": 0.57, "unenhanced_sommerfeld_coefficient_mJ_per_K2_per_mol_of_atoms": 1.35, "density_g_per_cm3": 5.88, "volume_Å3_per_atom": 25.99, "magnetic_order": "none", "dimensions_of_bonding": 3, "is_polar": false, "nearest_neighbours_Å": {"Ni–Si": 2.44, "La–Ni": 2.82, "La–Si": 3.09}, "neighbours": {"La1": "4 Si at 3.11 Å and 8 La (4 at 3.65, 2 at 3.80 and 2 at 3.93 Å)", "La2": "1 Ni at 2.90 Å, 5 Si (2 at 3.15, 2 at 3.20 and 1 at 3.35 Å) and 5 La (2 at 3.89, 2 at 3.92 and 1 at 3.93 Å)", "La3": "3 Ni (1 at 2.97 and 2 at 3.02 Å), 4 Si (2 at 3.21 and 2 at 3.25 Å) and 6 La at 3.46 to 3.96 Å", "La4": "1 Ni at 2.90 Å, 5 Si (2 at 3.15, 2 at 3.16 and 1 at 3.22 Å) and 7 La at 3.89 to 4.10 Å", "La5": "3 Ni (2 at 2.82 and 1 at 2.98 Å), 4 Si (2 at 3.15, 1 at 3.56 and 1 at 3.80 Å) and 7 La at 3.46 to 3.96 Å", "La6": "4 Ni (2 at 3.04 and 2 at 3.09 Å), 4 Si at 3.09 to 3.60 Å and 7 La (1 at 3.46 and 6 at 3.89 Å)", "Ni1": "2 Si at 2.53 Å, 1 Ni at 2.58 Å and 6 La (2 at 2.90, 2 at 3.04 and 2 at 3.09 Å)", "Ni2": "1 Si at 2.44 Å, 2 Ni at 2.66 Å and 6 La at 2.82 to 3.02 Å", "Si1": "1 Ni at 2.44 Å and 8 La at 3.15 to 3.60 Å", "Si2": "2 Ni at 2.53 Å (118° apart) and 7 La at 3.09 to 3.22 Å", "Si3": "9 La at 3.11 to 3.80 Å"}, "lowest_mixture_of_other_formulas": [{"formula": "La3NiSi2", "space_group": "Pnma", "share_of_atoms": 0.837, "formation_energy_eV_per_atom": -0.7, "structure_is_by_analogy": true}, {"formula": "La7Ni3", "space_group": "P6_3mc", "share_of_atoms": 0.136, "formation_energy_eV_per_atom": -0.2, "structure_is_from": "the Materials Project"}, {"formula": "La3Ni3Si2", "space_group": "Pnma", "share_of_atoms": 0.027, "formation_energy_eV_per_atom": -0.661, "structure_is_from": "Alexandria"}], "energy_above_that_mixture_meV_per_atom": -5}, "notes_on_the_results": {"notes": ["The relaxed crystal is itself among the listed phases, one built by analogy.", "No lower state came from starting with parallel spins."]}, "run_times": {"relaxation_and_ground_state": ["The learned potential PET-OMat, first guess at the structure, which DFT may not use (21 atoms): 11 s on 4 vCPUs (AMD EPYC).", "r²SCAN single point, 5 runs (21 atoms): from 17 s (80 k-points, light settings) to 2.2 min (80 k-points, spin-polarised, light settings) on 16 vCPUs (AMD EPYC), summing to 3.8 min.", "r²SCAN relaxation (21 atoms, 80 k-points, 5 steps): 35 s on 16 vCPUs (AMD EPYC).", "r²SCAN single point with band energies (21 atoms, 96 k-points, bands at 131 k-points): 62 s on 16 vCPUs (AMD EPYC).", "Together these used 87 vCPU-minutes."]}}